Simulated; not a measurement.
{"formula": "Ag4SbSe4", "space_group": "C2/m", "property": "optical response and colour of a metal", "method": {"name": "r²SCAN+rVV10", "program": "dft", "known_error": "In our tests on 21 metals, its reflectance near 633 nm missed the measured one by 4 percentage points in the median, but by 19 to 28 in copper, TiN and AuAl₂, and in an earlier test by 38 in VN."}, "notes": ["The spectrum is that of independent particles, without local fields or spin–orbit coupling. The free electrons' damping isn't calculated, but taken as 0.1 eV. The transitions between bands are smeared by 0.1 eV, and their lifetimes, which would smooth peaks and dips, are left out.", "A reflectance is a flat surface's at normal incidence, and the colour is that of its mirror reflection in daylight. They and ε are means over polarisations. The film is free-standing and has that mean ε, and the sunlight is AM1.5G. The sphere is far smaller than the wavelength, and a value for a range is a mean over photon energy.", "r²SCAN+rVV10 puts the filled d bands of Ag too high, so any transitions from them begin too low, in a true metal by some tenths of an eV.", "The lowest plasmon is taken as the first energy at which ε₁ rises through zero with an ε₂ under 2, or under 5 if that zero is sharp. The strongest peak of energy loss can lie far higher. Over 8 eV ε₁ often grazes zero, so the plasmon can be many eV wide, and another zero could have counted. Its energy hasn't been tested against measurement."], "caution": "The crystal's structure or ground state is in some doubt; see the notes after the results.", "values": {"unscreened_plasma_energy_of_free_electrons_eV": 2.82, "least_unscreened_plasma_energy_over_polarisations_eV": 1.57, "polarisation_of_plasmon_and_onset": "in the direction in which the crystal conducts best", "lowest_plasmon_eV": 14.47, "interband_onset_eV": null, "reflectance_percent": {"450 nm": 43, "550 nm": 41, "633 nm": 38, "650 nm": 37}, "permittivity_at_633_nm": {"ε1": 12, "ε2": 9.3}, "interband_ε2": {"0.5 eV": 11, "0.75 eV": 11, "1 eV": 8.0, "1.25 eV": 6.7, "1.5 eV": 7.8, "2 eV": 9.6, "3 eV": 15, "5 eV": 5.9}, "colour_CIELAB": {"L*": 70, "a*": -1, "b*": -3, "C*": 3}, "sunlight_absorbed_by_an_opaque_piece_percent": 59, "daylight_through_a_10_nm_film_percent": 32, "width_of_hyperbolic_range_eV": 0.39, "absorption_of_a_small_sphere_in_water_um2_per_um3": {"400 to 700 nm": 9.5, "700 to 1350 nm": 6.2}, "mean_interband_ε2_from_800_to_2500_nm": 8.7}, "structure": {"cell": {"a": 12.53, "b": 3.935, "c": 10.795, "beta": 131.21}, "sites": [["Ag", "4i", 0.1076, 0, 0.7315], ["Ag", "4i", 0.3539, 0, 0.6036], ["Sb", "2a", 0, 0, 0], ["Se", "4i", 0.2804, 0, 0.3192], ["Se", "4i", 0.4103, 0, 0.0997]], "relaxed_in": "r²SCAN+rVV10", "starting_structure": "a calculated one from the Alexandria database"}, "ground_state": {"method": "r²SCAN+rVV10", "program": "dft", "energy_above_hull_meV_per_atom": 69, "magnetic_order": "none"}, "notes_on_the_results": {"notes": ["The free electrons' plasma energy is 2.82 eV (3.8 along b, 2.6 at 21° from c and 1.6 at 62° from a). The plasmon is given for light polarised in the direction in which the crystal conducts best. That polarisation's ε₁ first rises through zero at 1.16 eV, but with an ε₂ of 4.6 that is too damped to count as a plasmon. With such a loss a zero counts only if its width is under a fifth of its energy, and this one's width is 0.27 eV, which depends on the assumed damping. The lowest zero that is sharp, or has little loss, is the plasmon at 14.47 eV.", "Up to 8 eV, the mean ε₂ of the transitions between bands has a local peak of 18 at 3.4 eV. For light polarised in the direction in which the crystal conducts best, the ε₂ of the transitions between bands is already over 1 at 0.3 eV, the lowest energy that is looked at, so no onset is given. A clear window, in which it stays under 1 just above the plasmon, is looked for only where the plasmon lies under 5 eV.", "At 633 nm, depending on the polarisation, the reflectance runs from 35 to 40%, a contrast of 4 points by the unrounded values.", "Between 0.5 and 5 eV, a small sphere of it in water absorbs with its most prominent peak at 1.10 eV, where its cross-section for each volume is 9.5 μm² per μm³ and ε is −2.0 + 5.3i for the polarisation that absorbs most. By 5 eV that cross-section has risen further, to 77. The sphere's plasmon needs ε₁ near −3.5 and a small ε₂.", "From 0.53 eV to 0.92 eV the crystal is hyperbolic: ε₁ is negative for one polarisation and positive for another, and in both larger in size than ε₂. The loss matters least at 0.76 eV, where ε is −17 + 9.3i along b and 9.9 + 5.7i at 60° from c. Its lower end is set by the positive ε₁, and just beyond it ε is 6.9 + 7.1i at 63° from a. Its upper end is set by the negative ε₁, and just beyond it ε is −7.3 + 7.5i along b.", "The remaining notes are on the crystal's structure and ground state.", "The crystal's relaxation moved far from the starting structure."]}, "run_times": {"this_property": ["r²SCAN+rVV10 single point with independent-particle optics (9 atoms, 300 k-points, 135 bands, k·p interpolation between the k-points): 51 s on 16 vCPUs (Intel Xeon)."]}}